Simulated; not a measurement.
{"formula": "NbPtCu", "space_group": "P-6m2", "property": "relaxed structure and formation energy", "method": {"name": "r²SCAN", "program": "dft", "known_error": "On alloys and other crystals with few anions or none in our tests, it missed measured formation enthalpies by 0.05 eV per atom and volumes by 1.5% on average. Its competing phases and elements may have used any of our builds. Put on one zero, their energies agreed within 0.13 meV per atom in nine of ten, but about one magnetic run in fifty ended in another state."}, "notes": ["A learned potential took the relaxation's first steps, and DFT finished it. No distortion of lower symmetry was looked for, except any that an order of spins or orbitals brings, so the crystal may be unstable against one.", "The values with spin–orbit coupling rest on a further run, with no atom moved. All the others leave it out.", "The hull is built from a list of measured and predicted phases of these elements, in the same method. Most of those were relaxed by a learned potential and then loosely by DFT, which in a few left the potential's cell as it was.", "In our tests the cohesive energies of 22 transition metals missed by 0.4 eV per atom on average, and a compound carries its elements' errors in proportion.", "The states at the Fermi level are averaged over about 0.1 eV.", "The formation energy is relative to bcc Nb, fcc Pt and fcc Cu.", "Our list of phases has no other structure of this formula, so none was compared."], "values": {"formation_energy_eV_per_atom": -0.427, "energy_above_hull_meV_per_atom": 47, "cohesive_energy_eV_per_atom": 5.76, "band_gap_eV": 0.0, "states_at_fermi_level_per_eV_per_atom": 0.65, "unenhanced_sommerfeld_coefficient_mJ_per_K2_per_mol_of_atoms": 1.53, "density_g_per_cm3": 13.12, "volume_Å3_per_atom": 14.83, "magnetic_order": "none", "formation_energy_with_spin_orbit_eV_per_atom": -0.426, "band_gap_with_spin_orbit_eV": 0.0, "states_at_fermi_level_with_spin_orbit_per_eV_per_atom": 0.64, "dimensions_of_bonding": 3, "is_polar": false, "nearest_neighbours_Å": {"Pt–Cu": 2.51, "Nb–Nb": 2.72}, "neighbours": {"Nb": "2 Nb at 2.72 Å, 6 Cu at 2.85 Å and 6 Pt at 2.85 Å", "Pt": "3 Cu at 2.51 Å, 2 Pt at 2.72 Å and 6 Nb at 2.85 Å", "Cu": "3 Pt at 2.51 Å, 2 Cu at 2.72 Å and 6 Nb at 2.85 Å"}, "lowest_mixture_of_other_formulas": [{"formula": "NbPt", "space_group": "P4/mmm", "share_of_atoms": 0.667, "formation_energy_eV_per_atom": -0.71, "structure_is_by_analogy": true}, {"formula": "Cu", "share_of_atoms": 0.333}], "energy_above_that_mixture_meV_per_atom": 47}, "structure": {"cell": {"a": 4.346, "c": 2.72}, "sites": [["Nb", "1a", 0, 0, 0], ["Pt", "1d", "1/3", "2/3", 0.5], ["Cu", "1f", "2/3", "1/3", 0.5]], "relaxed_in": "r²SCAN", "before_relaxation": {"source": "a calculated one from the Alexandria database", "space_group": "P-6m2", "cell": {"a": 4.381, "c": 2.748}, "sites": [["Nb", "1a", 0, 0, 0], ["Pt", "1d", "1/3", "2/3", 0.5], ["Cu", "1f", "2/3", "1/3", 0.5]]}}, "notes_on_the_results": {"notes": ["No lower state came from starting with parallel or opposed spins."]}, "run_times": {"relaxation_and_ground_state": ["The learned potential PET-MAD, first guess at the structure, which DFT may not use (3 atoms): 12 s on 4 vCPUs (Intel Xeon).", "r²SCAN single point, 10 runs: from 5 s (3 atoms, 832 k-points, light settings) to 23 s (6 atoms, 512 k-points, spin-polarised, light settings) on 4 vCPUs (AMD EPYC), summing to 1.7 min.", "r²SCAN relaxation, 2 runs (3 atoms): 11 s (1,134 k-points, 6 steps) and 26 s (5,400 k-points, 5 steps) on 4 vCPUs (AMD EPYC).", "r²SCAN single point with band energies (3 atoms, 1,134 k-points, bands at 363 k-points): 14 s on 4 vCPUs (AMD EPYC).", "r²SCAN single point with density of states (3 atoms, 3,549 k-points): 14 s on 4 vCPUs (AMD EPYC).", "r²SCAN+SOC single point with density of states (3 atoms, 3,549 k-points): 19 s on 16 vCPUs (AMD EPYC).", "Together these used 17 vCPU-minutes."]}}